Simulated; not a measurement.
{"material": "amorphous Si₇₁B₂₀Al₉ oxynitride with 20% N", "nominal_atomic_percent": {"Al": 3.35, "B": 7.45, "N": 12.55, "O": 50.22, "Si": 26.43}, "how_its_cells_were_made": "The learned potential PET-MAD-S 1.6 cooled 6 melts of about 101 atoms (starting temperature 3800 to 4500 K) at 110 to 120 K/ps, with its pressure corrected to DFT's, to 45% of their starting temperature, and then to 300 K in a few ps. VASP, in r²SCAN+rVV10 without spin, then relaxed each glass's atoms and volume at 0 K. Springs kept the hot anions from pairing. So fast a quench leaves more disorder than a real glass has, and the composition may really crystallise or unmix.", "caution": "Some of these results are doubtful; see the notes after them.", "cell": "Number 3 of 6. One cell's values scatter about the glass's.", "atoms_in_the_cell": {"Al": 3, "B": 7, "N": 12, "O": 49, "Si": 26}, "structure": {"method": "A learned potential's quench, last relaxed in r²SCAN+rVV10 by our DFT code.", "cubic_cell_side_angstrom": 10.707, "positions_angstrom": {"Al": [[9.81, 9.27, 1.27], [8.76, 3.62, 2.3], [9.5, 6.36, 9.99]], "B": [[7.15, 10.24, 4.85], [9.32, 8.98, 9.01], [8.27, 0.02, 0.0], [1.34, 1.43, 10.16], [6.87, 2.23, 10.36], [7.25, 0.81, 8.53], [7.49, 10.35, 2.43]], "N": [[5.1, 9.29, 10.42], [6.5, 6.75, 3.6], [1.59, 0.27, 9.68], [1.08, 2.65, 0.1], [5.03, 4.24, 2.65], [9.08, 9.63, 10.29], [3.57, 4.07, 4.86], [2.26, 10.25, 4.05], [7.48, 0.95, 9.98], [6.07, 0.08, 8.07], [2.17, 2.55, 6.06], [0.37, 9.97, 2.45]], "O": [[3.25, 6.31, 3.94], [8.4, 0.05, 1.46], [6.85, 3.21, 9.38], [10.21, 3.7, 3.23], [0.77, 4.78, 5.36], [6.19, 2.44, 0.82], [0.18, 6.23, 3.33], [6.72, 0.62, 5.52], [9.12, 3.13, 0.71], [7.93, 5.62, 9.78], [5.01, 6.95, 5.91], [6.86, 8.97, 5.27], [2.71, 5.68, 6.61], [9.86, 2.86, 8.94], [4.24, 10.51, 5.91], [7.89, 10.5, 3.71], [6.36, 9.68, 2.1], [8.0, 1.5, 7.62], [8.89, 7.99, 2.6], [4.37, 7.85, 1.49], [6.98, 7.43, 0.94], [5.82, 8.12, 8.09], [0.17, 1.04, 4.57], [3.63, 9.69, 8.3], [2.77, 8.23, 5.75], [2.32, 4.27, 2.34], [10.32, 7.37, 0.76], [10.59, 5.05, 10.27], [6.47, 4.23, 5.16], [10.14, 2.61, 6.42], [8.62, 5.65, 2.05], [7.35, 6.43, 6.52], [3.69, 3.03, 0.58], [4.61, 8.76, 4.06], [8.22, 4.09, 7.15], [5.55, 4.91, 0.09], [9.4, 9.71, 7.81], [8.96, 5.29, 4.89], [5.0, 2.11, 4.22], [1.15, 8.85, 7.92], [3.07, 10.1, 1.39], [4.8, 2.13, 6.72], [0.78, 0.43, 6.98], [7.4, 3.0, 3.11], [2.14, 1.61, 2.29], [5.71, 5.46, 8.27], [10.65, 9.24, 5.4], [9.51, 7.66, 8.9], [2.41, 8.44, 10.19]], "Si": [[7.74, 4.97, 5.88], [9.03, 2.75, 7.58], [3.58, 8.88, 0.49], [3.45, 9.49, 4.93], [2.27, 2.93, 1.37], [0.68, 1.69, 5.98], [5.99, 6.73, 7.33], [5.87, 7.88, 4.57], [3.56, 4.79, 3.33], [6.58, 4.83, 9.54], [5.11, 3.67, 1.04], [5.18, 9.49, 8.75], [9.93, 6.74, 2.18], [10.3, 3.48, 10.37], [5.81, 8.54, 1.05], [5.48, 0.65, 6.56], [0.5, 10.19, 4.18], [2.2, 4.28, 5.85], [3.89, 2.5, 5.41], [10.38, 4.92, 4.23], [6.02, 3.38, 3.82], [0.09, 9.67, 7.0], [3.33, 6.74, 5.53], [2.15, 9.56, 8.98], [7.52, 6.93, 2.39], [1.99, 10.69, 2.4]]}}, "density": {"method": "The volume that VASP's r²SCAN+rVV10 gave after the learned potential's quench.", "known_error": "It was 4% from the measured density (root mean square) in 45 oxide glasses and dense films.", "g_per_cm3": 2.49}, "thermal_conductivity": {"method": "Calculated by the harmonic theory of Allen and Feldman, in r²SCAN+rVV10 without spin, by our plane-wave PAW DFT code. That relaxed the cell's atoms again at its volume, to 0.003 eV/Å, and found its force constants by perturbation theory, at 500 eV and Γ. They were interpolated to 4×4×4 wavevectors, with the long-ranged forces of the Born charges. A mode's diffusivity sums its couplings to the others by the heat flux, and we gave that sum's delta function a Gaussian's standard deviation of 1.7 meV, which is four spacings of the lower half of the modes. The modes have Bose–Einstein statistics, and the structure is frozen at every temperature. Anharmonicity, the long free paths of sound waves, any electrons' heat and a film's interfaces are left out.", "known_error": "It usually reads low, and it failed its check on films. For about 55 bulk oxide glasses at room temperature, it gave a median 0.8 of the measured value, and 0.65 to 1.1 for eight in ten. About a quarter of those were measured as diffusivities, which we multiplied by our own heat capacities. For 19 oxide and nitride films the median was 0.8 too, but that range was 0.5 to 1.6, and it predicted the changes between one laboratory's films no better than assuming none. In–Zn and In–Ga–Zn oxides read 0.45 to 0.75, and no oxide of Hf or Zr could be checked. Other temperatures are nearly unchecked, and the cold values can be much lower still, as Si₃N₄'s was at 100 K.", "at_300_k_w_per_m_k": 0.902, "along_x_y_and_z_at_300_k_w_per_m_k": [0.858, 0.852, 0.995], "by_temperature_w_per_m_k": {"100 K": 0.404, "150 K": 0.586, "200 K": 0.72, "250 K": 0.823, "300 K": 0.902, "400 K": 1.01, "500 K": 1.08, "600 K": 1.13}}, "dielectric_response": {"method": "Perturbation theory in r²SCAN+rVV10 by our DFT code, on a shifted 2×2×2 mesh, with the ions' part from the harmonic modes at Γ. One soft mode can dominate that part in a cell.", "known_error": "These weren't themselves checked against measurements. In 356 oxide cells both constants were a median 2% above those of a method in VASP, whose static constant erred by about 25% against measured oxides. That one was 1.6 to 1.8 times too high for five of nine films with much La or Zr, and only 0.4 to 0.6 of the four highest measured constants, those of Nb₂O₅, SrTa₂O₆, LaLuO₃ and a bismuth borate.", "electronic_dielectric_constant": 2.58, "static_dielectric_constant": 5.01, "mean_born_charges_e": {"Al": 2.78, "B": 2.07, "N": -1.95, "O": -1.68, "Si": 3.19}}, "notes_on_the_results": {"caution": ["In this cell, as last relaxed in r²SCAN+rVV10 by our DFT code, boron has only two neighbours within 2 Å at 1 of 7 sites. The learned potential's fast quench often leaves such atoms, which a real glass needn't have. In r²SCAN+rVV10, cells with them typically have a harmonic mode at 1,800 to 2,100 cm⁻¹, which cells without them lack."]}, "run_times": ["r²SCAN+rVV10 relaxation, perturbation theory with a field and Allen–Feldman sums in our DFT code (97 atoms): 367 s on 16 vCPUs (AMD EPYC)."]}